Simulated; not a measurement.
{"formula": "MgCr2Al10", "space_group": "Cmcm", "property": "plasma frequency and Fermi velocity", "method": {"name": "r²SCAN", "program": "The DFT code and BoltzTraP2 26.3.1", "known_error": "In our tests on 28 metals, its plasma frequencies missed the measured ones by 13% in the median and were mostly too high, most of all in the magnets Fe and FeSn, at 1.7 and 2.6 times the measured."}, "notes": ["BoltzTraP2 interpolated the bands from 640 irreducible k-points. The sums over the Fermi surface are at 300 K, without spin–orbit coupling. The plasma frequency is Drude's, unscreened. All electrons are taken to have one mean free path λ, which isn't calculated. Correlations that make electrons heavier are left out.", "These are the figures of the magnetic order that is given, and can change much with that order.", "The remaining notes are on the crystal's structure and ground state.", "r²SCAN puts the magnetic metals Cr, Fe and Co too low in energy beside many of their compounds, so one that has been made can seem unstable, most of all where that element is among its competing phases.", "r²SCAN can give a metal moments that are too large, or that the real one lacks, and can choose the wrong order."], "structure": {"cell": {"a": 9.026, "b": 10.418, "c": 9.022}, "sites": [["Mg", "4c", 0, 0.1376, 0.25], ["Cr", "8d", 0.25, 0.25, 0], ["Al", "8e", 0.2318, 0, 0], ["Al", "8f", 0, 0.1458, 0.5982], ["Al", "8f", 0, 0.3745, 0.0372], ["Al", "8g", 0.152, 0.6296, 0.25], ["Al", "8g", 0.2216, 0.3651, 0.25]], "relaxed_in": "r²SCAN", "starting_structure": "a calculated one from the Alexandria database"}, "values": {"plasma_frequency_eV": 2.82, "rms_fermi_velocity_1e5_m_per_s": 3.63, "resistivity_times_mean_free_path_1e-16_ohm_m2": 24.9, "lowest_plasma_frequency_eV": 2.6, "highest_plasma_frequency_eV": 3.14, "resistivity_times_mean_free_path_along_best_axis_1e-16_ohm_m2": 22.0, "resistivity_times_mean_free_path_along_worst_axis_1e-16_ohm_m2": 28.3, "spin_polarisation_of_current_percent": -30}, "ground_state": {"method": "r²SCAN", "program": "dft", "energy_above_hull_meV_per_atom": 78, "magnetic_order": "ferromagnetic"}, "notes_on_the_results": {"notes": ["The plasma frequency is 3.14 eV along b, 2.68 along c and 2.60 along a, with a root mean square of 2.82.", "The resistivity times λ is 22.0 × 10⁻¹⁶ Ω m² along b, 25.3 along c and 28.3 along a, with a harmonic mean of 24.9.", "The mean plasma frequency is 1.66 eV for the majority spin and 2.27 eV for the minority spin, which add in squares. In these sums the two spins have 0.13 and 0.25 states per eV and atom, with root-mean-square velocities of 3.66 and 3.61 × 10⁵ m/s. With one relaxation time, the current's spin polarisation is 30%, in favour of the minority spin."]}, "run_times": {"this_property": ["r²SCAN single point with band energies, 8 runs (26 atoms, 240 k-points, spin-polarised): from 20 s (bands at 42 k-points) to 1.9 min (bands at 320 k-points) on 16 vCPUs, summing to 9.4 min.", "BoltzTraP2, band interpolation and Boltzmann transport, 4 runs (26 atoms, 17 bands): from 4 s (42 irreducible k-points) to 7 s (640 irreducible k-points) on 4 vCPUs (AMD EPYC), summing to 22 s.", "Together these used 2.5 vCPU-hours."]}}